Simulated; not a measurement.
{"formula": "MgVF4", "space_group": "Cmmm", "property": "electric field gradients and quadrupole couplings", "method": {"name": "r²SCAN+U (U = 1 eV on V)", "program": "dft", "known_error": "In our tests on 74 crystals, none a known magnet or with a U, 83 quadrupole couplings lay typically 10% from the measured ones, but small ones can be far off, and in four salts with nearly degenerate d orbitals Fe's Mössbauer splittings were mostly 1.6 to 3 times too large."}, "notes": ["The gradients are for atoms at rest. Vzz is the tensor's principal value of largest size. A coupling is the size of eQVzz/h, for the isotope's tabulated quadrupole moment Q (Stone, IAEA, INDC(NDS)-0833, 2021). A site's number counts its element's sites in the structure's order.", "The gradients are those of the magnetic state, whose order, uneven filling of the orbitals or slight distortion can give a site a gradient or an asymmetry that the structure's symmetry forbids. Where it makes a site's atoms differ, the largest is given. An NQR line leaves out the hyperfine field of that order, which would split it.", "The remaining notes are on the crystal's structure and ground state.", "In our tests on five chlorides and bromides, the gap in r²SCAN with a U was up to 1.5 eV too narrow. We have tested no fluoride, whose gap may be several eV too narrow.", "r²SCAN+U can choose the wrong magnetic order, or give one to a crystal that really has none."], "values": {"sites": {"Mg": {"Vzz_1e21_V_per_m2": 0.9, "asymmetry": 0.04, "isotope": "25Mg", "quadrupole_coupling_size_MHz": 4.34, "highest_NQR_line_MHz": 1.3}, "V": {"Vzz_1e21_V_per_m2": -0.63, "asymmetry": 0.72, "Vzz_axis": "along b (towards a neighbouring F)", "isotope": "51V", "quadrupole_coupling_size_MHz": 0.798, "highest_NQR_line_MHz": 0.161}, "F1": {"Vzz_1e21_V_per_m2": -6.02, "asymmetry": 0.35}, "F2": {"Vzz_1e21_V_per_m2": -5.53, "asymmetry": 0.48}}}, "structure": {"cell": {"a": 6.733, "b": 6.71, "c": 3.103}, "sites": [["Mg", "2a", 0, 0, 0], ["V", "2c", 0.5, 0, 0.5], ["F", "4g", 0.2931, 0, 0], ["F", "4j", 0, 0.1896, 0.5]], "relaxed_in": "r²SCAN+U (U = 1 eV on V)", "starting_structure": "a calculated one from the Alexandria database"}, "ground_state": {"method": "r²SCAN+U", "program": "dft", "energy_above_hull_meV_per_atom": 5, "magnetic_order": "antiferromagnetic"}, "notes_on_the_results": {"notes": ["By Löwdin's projections, V's d orbitals hold 3.49 electrons, and dxy + dx²−y² − (dxz + dyz)/2 − dz² is 0.00, with z along the axis of Vzz. These counts move charge from anions to cations, so they compare only between sites with like neighbours, and to about 0.03 electron. A positive imbalance makes Vzz more positive, but uneven p orbitals, which aren't counted, often outweigh it."]}, "run_times": {"this_property": ["r²SCAN+U single point with electric field gradients (12 atoms, 256 k-points, spin-polarised): 16 s on 16 vCPUs (AMD EPYC).", "r²SCAN+U single point (12 atoms, 256 k-points, spin-polarised): 18 s on 16 vCPUs (AMD EPYC).", "Together these used 9.1 vCPU-minutes."]}}